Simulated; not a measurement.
{"formula": "LaY2HfN4", "space_group": "P2/m", "property": "orbital make-up of the electronic states", "method": {"name": "r²SCAN, with Löwdin's projections of the states", "program": "our DFT code", "known_error": "In our tests on 61 crystals, our DFT code and VASP agreed within 0.05 eV on a centre and 1 point on a share nine times in ten, but another choice of orbitals often changes a share by 10 to 60% of itself, and typically moves a centre by 0.1 eV, or by 0.3 for an early metal's d and 0.7 for a metal's p."}, "notes": ["Our DFT code projects the states on free atoms' orbitals, made orthogonal by Löwdin's method, and our own script averages over energy, so counts and shares are approximate.", "A shell's centre is the mean energy of the middle 80% of its filled states, over all its element's atoms, and its marks are the means around their 10% and 90% points. Its count includes its share of the bonds, so a formally empty shell has one too.", "What a shell has below the lowest energy that is counted, as in the 2s bands of N, O and F, is left out, so its count can be short.", "Energies are from the Fermi level, and states are counted down to −12 eV. A shell may have gaps between its marks, so its centre is a mean and needn't be a level. Weight in a distant band can pull a mark far out, and the centre too.", "Densities of states are of both spins, and are converged to about 5%, except beside narrow peaks and in dips. Those at the Fermi level are averaged over about 0.1 eV, so beside a steep edge they take in its tail.", "The rest of the states lies in shells that aren't named, such as most elements' outer s, or in no orbital, as between the atoms. Most metals' empty p shells aren't projected on, so their neighbours' counts and shares take in part of that weight.", "The d shells of La and Y are wide enough to take in part of the neighbours' states, so their weight in the filled states and at the Fermi level can be too high.", "The f shell of La is empty in the free atom, so its count is mixed in from other states, and its weight in the filled states and at the Fermi level depends much on the projection.", "These states are calculated without spin–orbit coupling, which would split Hf 5d."], "values": {"filled_shells": {"La 5d": {"electrons_per_atom": 1.6, "centre_eV": -3.52, "lower_mark_eV": -5.1, "upper_mark_eV": -1.3}, "La 4f": {"electrons_per_atom": 0.2, "centre_eV": -2.81, "lower_mark_eV": -4.5, "upper_mark_eV": -1.2}, "Y 4d": {"electrons_per_atom": 1.5, "centre_eV": -3.33, "lower_mark_eV": -5.0, "upper_mark_eV": -1.0}, "Hf 5d": {"electrons_per_atom": 2.0, "centre_eV": -3.76, "lower_mark_eV": -5.0, "upper_mark_eV": -1.5}, "N 2p": {"electrons_per_atom": 4.1, "centre_eV": -3.51, "lower_mark_eV": -4.9, "upper_mark_eV": -2.2}}, "states_at_the_fermi_level_per_eV_per_atom": 0.16, "mean_states_per_eV_per_atom_in_ranges_from_the_fermi_level": {"−1.5 to 0 eV": 0.083, "−0.3 to 0 eV": 0.15, "0 to 0.3 eV": 0.19, "0 to 1.5 eV": 0.27}, "shares_at_the_fermi_level_percent": {"Y 4d": 40, "Hf 5d": 20, "N 2p": 18, "La 5d": 17, "La 4f": 3, "the rest": 3}, "states_at_the_fermi_level_per_eV_per_atom_of_its_element": {"La 5d": 0.21, "La 4f": 0.043, "Y 4d": 0.25, "Hf 5d": 0.25, "N 2p": 0.056}}, "structure": {"cell": {"a": 5.947, "b": 3.44, "c": 6.065, "beta": 109.26}, "sites": [["La", "1a", 0, 0, 0], ["Y", "1e", 0.5, 0.5, 0], ["Y", "1g", 0.5, 0, 0.5], ["Hf", "1f", 0, 0.5, 0.5], ["N", "2m", 0.2376, 0, 0.7267], ["N", "2n", 0.2463, 0.5, 0.2788]], "relaxed_in": "r²SCAN", "starting_structure": "a calculated one from the Alexandria database"}, "ground_state": {"method": "r²SCAN", "program": "our DFT code", "energy_above_hull_meV_per_atom": 104, "magnetic_order": "none"}, "notes_on_the_results": {"notes": ["Within 1.5 eV of the Fermi level the density of states, per eV and atom and averaged over about 0.1 eV, is highest (0.38) at +1.40 eV. Within 1.5 eV of the Fermi level it is lowest (0.003) at the lower end of that range."]}, "run_times": {"this_property": ["Our DFT code, r²SCAN single point with density of states (8 atoms, 420 k-points, 2,736-point k-mesh for the density of states): 33 s on 16 vCPUs (Intel Xeon)."]}}